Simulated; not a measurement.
{"material": "Pd₅B₂ on diamond(001)", "family": "contacts to diamond", "design": {"semiconductor": "diamond", "face": "(001)", "contact": "Pd5B2", "termination": null}, "name": "Pd₅B₂ on diamond(001)", "semiconductor": "diamond", "semiconductor_face": "(001)", "contact": "Pd5B2", "contact_structure": "relaxed from COD 1525620", "contact_space_group": "C2/c", "spin": "none, so any magnetic order is left out", "terminating_element": null, "segregated_element": null, "method": "Periodic cells of alternating semiconductor and contact, each with two interfaces and its own orientation of the contact, which takes the strain. The learned potential PET-MAD chose each cell's endings and arrangement. Our DFT code then relaxed all but the semiconductor's middle in r²SCAN (PAW, 480 eV). A barrier joins r²SCAN's Fermi level to the bulk's HSE06 band edges through the electrostatic potential in that middle, with spin–orbit coupling in the valence edge. It and the interface energy are means of the cell's two interfaces. The interface energy is against the bulk semiconductor and the strained contact, whose strain energy is the learned potential's, at the chemical potentials given, which are in the middle of any range that is left free, and against the pure element for any added atoms. That with no reservoir has each cell at the potentials that favour it least, of those that the two crystals allow. A relaxation has settled once its forces are under 0.12 eV/Å and the next step promises under 0.03 eV, or once they are under 0.35 eV/Å and two steps have gained under 0.03 eV.", "check_against_measurements": {"summary": "This method failed its comparison with measurements on such contacts. Against published hole barriers of 38 contacts on bare or terminated diamond, it was 0.62 eV off (root mean square), and 0.31 eV too high on average. The difference between two contacts or terminations was 0.66 eV off, which ties with the 0.67 eV of predicting none. Compounds and interface energies are unchecked. That comparison came before terminated faces were made to keep their order, and a rerun of most of those cases was no better. The calculated gap is 5.30 eV, against a measured 5.47 (as quoted by Baumann and Nemanich, Journal of Applied Physics 83, 2072, 1998). So these values are this method's, and aren't known to be a real contact's.", "properties": {}}, "notes": ["with one cell, the barrier is that of the arrangement found, and another search could give a different one", "every interface is clean and at 0 K; the search lets the outer 3 to 4 Å of each crystal mix, which for a reactive metal can take up most or all of the contact, as that may be only 11 Å thick", "the search is short and can miss the lowest arrangement, and the barriers have no image lowering or band bending", "the k-mesh is shifted to leave out the zone's centre, so states at a band's very edge aren't sampled; a negative barrier means that the Fermi level lies in the band, and its size is rough", "VASP supplied the band edges' small steps from the k-mesh to the true extrema, and the spin–orbit shift"], "electron_barrier_eV": 4.35, "hole_barrier_eV": 0.94, "hse06_band_gap_eV": 5.3, "interface_energy_J_per_m2": 4.07, "interface_energy_with_no_reservoir_J_per_m2": 4.15, "values_are": "means over the cells", "cells_without_a_result": 0, "barrier_standard_error_eV": 0.14, "barrier_standard_error_is": "from the 0.14 eV by which such a contact's cells usually scatter", "chemical_potentials_against_the_elements_eV": {"C": 0.0, "Pd": -0.19, "B": -0.47}, "cells": [{"contact_face": "(20-1)", "contact_strains_percent": [1.4, -4.6], "area_angstrom2": 38.0, "formula": "C108B14Pd33", "electron_barrier_eV": 4.35, "hole_barrier_eV": 0.94, "interface_energy_J_per_m2": 4.07, "k_mesh": [6, 4, 1], "largest_force_eV_per_angstrom": 0.341, "relaxation_settled": true, "thickest_mixed_layer_angstrom": 0.0, "contact_atoms": 47, "contact_atoms_over_3.6_angstrom_from_the_semiconductors": 31, "structure_from_the_learned_potential": {"lattice_angstrom": [[-5.035, 0.0, 0.0], [-2.518, -7.553, 0.0], [2.518, 1.008, 31.815]], "species": ["B", "Pd", "Pd", "B", "Pd", "Pd", "Pd", "Pd", "Pd", "Pd", "B", "B", "C", "C", "C", "C", "C", "C", "C", "C", "C", "C", "C", "C", "C", "C", "C", "C", "C", "C", "C", "C", "C", "C", "C", "C", "C", "C", "C", "C", "C", "C", "C", "C", "C", "C", "C", "C", "C", "C", "C", "C", "C", "C", "C", "C", "C", "C", "C", "C", "C", "C", "C", "C", "C", "C", "C", "C", "C", "C", "C", "C", "C", "C", "C", "C", "C", "C", "C", "C", "C", "C", "C", "C", "C", "C", "C", "C", "C", "C", "C", "C", "C", "C", "C", "C", "C", "C", "C", "C", "C", "C", "C", "C", "C", "C", "C", "C", "C", "C", "C", "C", "C", "C", "C", "C", "C", "C", "C", "C", "B", "B", "Pd", "Pd", "Pd", "Pd", "Pd", "Pd", "B", "Pd", "Pd", "B", "Pd", "Pd", "B", "Pd", "Pd", "Pd", "B", "Pd", "Pd", "B", "Pd", "Pd", "Pd", "B", "Pd", "Pd", "B", "Pd", "Pd", "Pd", "B", "Pd", "Pd"], "cartesian_positions_angstrom": [[-6.853, -7.06, -11.269], [-2.534, -3.006, -11.107], [-5.119, -1.544, -11.072], [-4.512, -3.603, -10.504], [-2.452, -0.22, -10.502], [-6.011, -5.101, -10.183], [-7.212, -7.27, -8.986], [-3.712, -4.984, -8.763], [-1.216, -2.642, -8.705], [-3.739, -2.276, -8.692], [-2.766, -0.222, -8.492], [-6.335, -5.109, -8.096], [-5.058, -5.051, -7.128], [-2.08, -0.017, -7.083], [-2.503, -5.033, -7.078], [-5.058, -2.508, -7.083], [-2.463, -2.523, -7.072], [-2.945, -7.533, -7.058], [-4.981, -6.302, -6.256], [-5.029, -3.782, -6.264], [-5.077, -1.243, -6.256], [-2.521, -3.781, -6.245], [-2.588, -6.289, -6.229], [-2.446, -1.27, -6.229], [-6.298, -6.334, -5.379], [-3.768, -1.232, -5.381], [-6.29, -3.785, -5.337], [-3.778, -3.768, -5.344], [-3.787, -6.253, -5.292], [-1.248, -1.286, -5.279], [-6.293, -5.049, -4.469], [-6.293, -7.562, -4.463], [-3.779, -2.505, -4.473], [-3.778, -7.546, -4.427], [-1.251, -2.533, -4.435], [-3.781, -5.017, -4.436], [-5.036, -5.036, -3.561], [-5.036, -2.518, -3.561], [-2.518, -5.036, -3.561], [-2.518, -2.518, -3.561], [-2.518, 0.0, -3.561], [0.0, 0.0, -3.561], [-5.036, -3.777, -2.67], [-5.036, -1.259, -2.67], [-2.518, -3.777, -2.67], [-2.518, -1.259, -2.67], [-5.036, -6.294, -2.67], [-2.518, -6.294, -2.67], [-3.777, -6.294, -1.78], [-3.777, -3.777, -1.78], [-6.294, -6.294, -1.78], [-6.294, -3.777, -1.78], [-1.259, -1.259, -1.78], [-3.777, -1.259, -1.78], [-3.777, -5.036, -0.89], [-3.777, -2.518, -0.89], [-6.294, -5.036, -0.89], [-1.259, -2.518, -0.89], [-1.259, 0.0, -0.89], [-3.777, 0.0, -0.89], [-2.518, -7.553, 0.0], [-2.518, -5.036, 0.0], [-5.036, -7.553, 0.0], [-5.036, -5.036, 0.0], [-5.036, -2.518, 0.0], [-2.518, -2.518, 0.0], [-2.518, -6.294, 0.89], [-2.518, -3.777, 0.89], [-5.036, -6.294, 0.89], [-5.036, -3.777, 0.89], [-5.036, -1.259, 0.89], [-2.518, -1.259, 0.89], [-3.777, -1.259, 1.78], [-6.294, -6.294, 1.78], [-1.259, -1.259, 1.78], [-3.777, -6.294, 1.78], [-3.777, -3.777, 1.78], [-1.259, -3.777, 1.78], [-6.294, -7.553, 2.67], [-6.294, -5.036, 2.67], [-3.777, -7.553, 2.67], [-3.777, -5.036, 2.67], [-3.777, -2.518, 2.67], [-1.259, -2.518, 2.67], [-2.518, -2.518, 3.561], [-5.036, -7.553, 3.561], [-5.036, -2.518, 3.561], [-2.518, -7.553, 3.561], [-2.518, -5.036, 3.561], [-5.036, -5.036, 3.561], [-5.035, -3.778, 4.445], [-5.028, -1.256, 4.448], [-2.523, -6.297, 4.447], [-2.526, -1.256, 4.452], [-2.52, -3.776, 4.446], [-5.038, -6.297, 4.451], [-1.254, -1.246, 5.32], [-6.304, -6.313, 5.323], [-6.296, -3.778, 5.32], [-3.778, -3.774, 5.353], [-3.78, -1.269, 5.366], [-3.777, -6.281, 5.356], [-1.255, -2.487, 6.176], [-6.31, -5.074, 6.179], [-3.78, -7.543, 6.224], [-3.783, -0.005, 6.237], [-3.774, -2.549, 6.272], [-3.785, -5.002, 6.262], [-5.111, -5.037, 7.118], [-2.45, -2.508, 7.12], [-2.526, -0.001, 7.142], [-5.084, -2.528, 7.144], [-7.55, -7.549, 7.162], [-2.472, -5.032, 7.145], [-5.463, -3.795, 7.945], [-2.474, -1.261, 7.967], [-5.061, -1.275, 7.981], [-5.024, -6.294, 7.97], [-2.079, -3.764, 7.971], [-2.545, -6.274, 8.026], [-3.822, -6.209, 8.986], [-2.75, -3.557, 9.384], [-3.746, -1.504, 9.587], [-1.227, -1.181, 9.586], [-6.237, -6.354, 9.662], [-4.678, -4.078, 9.874], [-3.501, -6.256, 11.078], [-2.445, -3.583, 11.396], [-4.492, -0.172, 11.408], [-5.109, -2.247, 11.956], [-2.527, -0.798, 12.0], [-4.338, -4.286, 12.156], [-5.913, -5.699, 12.352], [-0.083, -0.026, 13.458], [-1.505, -1.647, 13.717], [-3.479, -5.022, 13.905], [-5.9, -3.695, 14.139], [-3.458, -2.31, 14.236], [-6.577, -5.735, 14.44], [-5.11, -7.265, 14.672], [-0.824, -1.554, 15.751], [-4.404, -3.121, 15.991], [-2.464, -6.535, 16.202], [-5.076, -5.168, 16.343], [-2.463, -3.814, 16.502], [-4.41, -7.213, 16.722], [-3.337, -1.243, 16.965], [-5.106, -3.087, 18.041], [-1.545, -4.596, 18.278], [-0.94, -0.486, 18.471], [-5.898, -6.639, 18.552], [-3.476, -5.326, 18.795], [-4.021, -1.134, 18.996], [-2.601, -2.768, 19.258], [-5.915, -4.655, 20.364]]}, "structure_relaxed_in_r2scan": {"lattice_angstrom": [[-5.035, 0.0, 0.0], [-2.518, -7.553, 0.0], [2.556, 1.213, 31.777]], "species": ["B", "Pd", "Pd", "B", "Pd", "Pd", "Pd", "Pd", "Pd", "Pd", "B", "B", "C", "C", "C", "C", "C", "C", "C", "C", "C", "C", "C", "C", "C", "C", "C", "C", "C", "C", "C", "C", "C", "C", "C", "C", "C", "C", "C", "C", "C", "C", "C", "C", "C", "C", "C", "C", "C", "C", "C", "C", "C", "C", "C", "C", "C", "C", "C", "C", "C", "C", "C", "C", "C", "C", "C", "C", "C", "C", "C", "C", "C", "C", "C", "C", "C", "C", "C", "C", "C", "C", "C", "C", "C", "C", "C", "C", "C", "C", "C", "C", "C", "C", "C", "C", "C", "C", "C", "C", "C", "C", "C", "C", "C", "C", "C", "C", "C", "C", "C", "C", "C", "C", "C", "C", "C", "C", "C", "C", "B", "B", "Pd", "Pd", "Pd", "Pd", "Pd", "Pd", "B", "Pd", "Pd", "B", "Pd", "Pd", "B", "Pd", "Pd", "Pd", "B", "Pd", "Pd", "B", "Pd", "Pd", "Pd", "B", "Pd", "Pd", "B", "Pd", "Pd", "Pd", "B", "Pd", "Pd"], "cartesian_positions_angstrom": [[-6.923, -7.266, -11.353], [-2.546, -3.154, -11.092], [-5.171, -1.69, -11.076], [-4.525, -3.724, -10.501], [-2.54, -0.335, -10.536], [-5.988, -5.25, -10.158], [-7.409, -7.354, -9.056], [-3.673, -4.976, -8.803], [-1.225, -2.798, -8.714], [-3.744, -2.24, -8.684], [-2.906, -0.243, -8.487], [-6.31, -4.906, -8.081], [-5.052, -5.043, -7.114], [-2.126, -0.014, -7.098], [-2.489, -5.019, -7.071], [-5.046, -2.518, -7.087], [-2.482, -2.51, -7.078], [-2.966, -7.544, -7.073], [-4.994, -6.298, -6.264], [-5.018, -3.78, -6.249], [-5.094, -1.259, -6.261], [-2.525, -3.762, -6.235], [-2.579, -6.287, -6.254], [-2.46, -1.261, -6.231], [-6.303, -6.327, -5.387], [-3.78, -1.232, -5.384], [-6.291, -3.783, -5.327], [-3.776, -3.763, -5.333], [-3.786, -6.255, -5.306], [-1.256, -1.281, -5.29], [-6.293, -5.053, -4.47], [-6.294, -7.554, -4.47], [-3.78, -2.504, -4.466], [-3.777, -7.543, -4.438], [-1.255, -2.524, -4.434], [-3.778, -5.016, -4.437], [-5.036, -5.036, -3.561], [-5.036, -2.518, -3.561], [-2.518, -5.036, -3.561], [-2.518, -2.518, -3.561], [-2.518, 0.0, -3.561], [0.0, 0.0, -3.561], [-5.036, -3.777, -2.67], [-5.036, -1.259, -2.67], [-2.518, -3.777, -2.67], [-2.518, -1.259, -2.67], [-5.036, -6.294, -2.67], [-2.518, -6.294, -2.67], [-3.777, -6.294, -1.78], [-3.777, -3.777, -1.78], [-6.294, -6.294, -1.78], [-6.294, -3.777, -1.78], [-1.259, -1.259, -1.78], [-3.777, -1.259, -1.78], [-3.777, -5.036, -0.89], [-3.777, -2.518, -0.89], [-6.294, -5.036, -0.89], [-1.259, -2.518, -0.89], [-1.259, 0.0, -0.89], [-3.777, 0.0, -0.89], [-2.518, -7.553, 0.0], [-2.518, -5.036, 0.0], [-5.036, -7.553, 0.0], [-5.036, -5.036, 0.0], [-5.036, -2.518, 0.0], [-2.518, -2.518, 0.0], [-2.518, -6.294, 0.89], [-2.518, -3.777, 0.89], [-5.036, -6.294, 0.89], [-5.036, -3.777, 0.89], [-5.036, -1.259, 0.89], [-2.518, -1.259, 0.89], [-3.777, -1.259, 1.78], [-6.294, -6.294, 1.78], [-1.259, -1.259, 1.78], [-3.777, -6.294, 1.78], [-3.777, -3.777, 1.78], [-1.259, -3.777, 1.78], [-6.294, -7.553, 2.67], [-6.294, -5.036, 2.67], [-3.777, -7.553, 2.67], [-3.777, -5.036, 2.67], [-3.777, -2.518, 2.67], [-1.259, -2.518, 2.67], [-2.518, -2.518, 3.561], [-5.036, -7.553, 3.561], [-5.036, -2.518, 3.561], [-2.518, -7.553, 3.561], [-2.518, -5.036, 3.561], [-5.036, -5.036, 3.561], [-5.03, -3.778, 4.456], [-5.034, -1.258, 4.451], [-2.518, -6.295, 4.453], [-2.522, -1.259, 4.451], [-2.515, -3.777, 4.455], [-5.028, -6.295, 4.454], [-1.258, -1.244, 5.326], [-6.292, -6.299, 5.328], [-6.291, -3.783, 5.334], [-3.772, -3.782, 5.365], [-3.78, -1.27, 5.359], [-3.772, -6.287, 5.367], [-1.251, -2.487, 6.179], [-6.301, -5.068, 6.206], [-3.769, -7.55, 6.231], [-3.775, -0.005, 6.216], [-3.774, -2.546, 6.27], [-3.783, -5.01, 6.276], [-5.091, -5.033, 7.15], [-2.454, -2.504, 7.122], [-2.529, -0.005, 7.13], [-5.088, -2.513, 7.15], [-7.527, -7.546, 7.146], [-2.48, -5.025, 7.162], [-5.481, -3.776, 7.971], [-2.473, -1.257, 7.975], [-5.041, -1.258, 7.983], [-5.006, -6.301, 7.969], [-2.123, -3.754, 7.991], [-2.534, -6.281, 8.012], [-3.793, -6.411, 8.981], [-2.913, -3.526, 9.371], [-3.726, -1.543, 9.579], [-1.21, -0.971, 9.613], [-6.203, -6.358, 9.7], [-4.873, -4.028, 9.949], [-3.464, -6.117, 11.08], [-2.53, -3.477, 11.424], [-4.523, -0.103, 11.39], [-5.178, -2.136, 11.96], [-2.547, -0.665, 11.992], [-4.4, -4.112, 12.235], [-5.896, -5.585, 12.332], [-0.096, 0.091, 13.436], [-1.514, -1.541, 13.684], [-3.478, -4.933, 13.924], [-5.905, -3.603, 14.137], [-3.468, -2.214, 14.199], [-6.575, -5.646, 14.444], [-5.139, -7.177, 14.673], [-0.829, -1.447, 15.72], [-4.433, -3.026, 15.952], [-2.49, -6.442, 16.204], [-5.102, -5.078, 16.327], [-2.495, -3.713, 16.473], [-4.43, -7.128, 16.729], [-3.349, -1.162, 16.958], [-5.132, -2.997, 18.005], [-1.524, -4.527, 18.233], [-0.929, -0.404, 18.467], [-5.886, -6.556, 18.532], [-3.469, -5.229, 18.737], [-4.012, -1.063, 18.997], [-2.6, -2.709, 19.24], [-5.871, -4.58, 20.354]]}}], "notes_on_the_results": {"notes": ["the search could add or remove atoms at the chemical potentials given, as if from a reservoir, and the interface energy includes what that gained; had the two crystals been their only source, with pure elements left over, the same cells would give 4.15 J/m², or less if those elements reacted in turn"]}, "run_times": ["structure search with the learned potential PET-MAD (155 atoms): 1,287 s on 16 vCPUs (AMD EPYC).", "r²SCAN relaxation in our DFT code (155 atoms): 474 s on 16 vCPUs (Intel Xeon).", "r²SCAN single point in our DFT code (155 atoms): 299 s on 16 vCPUs (AMD EPYC)."]}